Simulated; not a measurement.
{"layers_of": "C2H5", "formula": "C2H5", "series": "Only the coverage changes.", "face": "RuAl(110)", "about": "Part of a network of reactions for the thermal atomic layer deposition of RuAl on itself. The slab was cut from the crystal at rev-vdW-DF2's lattice (a = 2.993 Å), and is 6.3 Å thick, with its lowest 50% of atoms held and Al and Ru outermost. In rev-vdW-DF2 its surface energy is 42% above that of the lowest face that was tried, (100), at chemical potentials midway between those of the film's equilibria with its two neighbouring solids. In rev-vdW-DF2's tests of this slab with Cl, CO and an adatom, a finer k-mesh than the energies' moved an energy of adsorption by up to 0.007 eV (0.4%), a wider cell (where the site was the same) by 0.01 eV (0.6%), and more held layers by 0.05 eV (2.7%), where the percentages are of those energies' mean size. The clean slab has no moment in rev-vdW-DF2, but r²SCAN+rVV10 has a magnetic state that is 1 meV an atom lower, which isn't used.", "method": "Plane-wave PAW DFT in our DFT code. rev-vdW-DF2 made the structures and vibrations, from starts that learned potentials proposed, and r²SCAN+rVV10, optB88-vdW and RPBE are single points on those structures. optB88-vdW is close kin to rev-vdW-DF2, so their agreement shows little. RPBE has no dispersion, so it binds large fragments too weakly, to the slab and to each other. A star marks what is adsorbed. Energies are electronic, with no zero-point energy unless they say so. PET-MAD ran with D3 dispersion. The slab is Al32Ru32, with its lowest 32 atoms held, in a cell of 1.01 nm² by 25 Å, with a dipole correction. Its k-mesh is 2×2 shifted for structures and 3×3 for energies, which are extrapolated from a Gaussian smearing of 0.2 eV. Each energy had a search for lower electronic states. rev-vdW-DF2's also tested for a magnet, and the other methods have spin only where it found one. Each layer is the lowest that was found with every copy whole and touching the slab, and with no atom of the slab over about 1.8 Å from its site. It has to repeat with the cell, so an order that doesn't fit is missed. Copies may not come within bonding distance, of about 1.25 single bonds, except by metal, Si or B atoms, or as bare P. Nothing here tests a layer against breaking up, or against a compound of the film.", "known_errors": ["Against 9 binding energies of H, O and small molecules on Ru, Rh and Ir, derived from measurements, the mean absolute error was 0.33 eV (29% of the mean size) in rev-vdW-DF2, 0.49 (43%) in r²SCAN+rVV10, 0.33 (29%) in optB88-vdW and 0.29 (25%) in RPBE. In rev-vdW-DF2, all of them were too strong. RPBE's error is mostly that of NH₃ and two alkanes, which it binds too weakly or not at all. In rev-vdW-DF2, 7 differences between them of over 0.2 eV (0.61 on average) were 25% off, and 100% had the right sign. So rev-vdW-DF2 missed our pass mark (0.2 eV and 25%, with differences under 50% off and 85% right in sign). Trends between faces are barely tested. No measured case had a halogen, a precursor or a large ligand, or was on Mo or a compound.", "Against the 7 densest layers seen in vacuum on Ru and Rh, the mean absolute error was 0.10 of a layer (17% of the mean size) in rev-vdW-DF2, 0.14 (23%) in r²SCAN+rVV10, 0.10 (17%) in optB88-vdW and 0.08 (14%) in RPBE. Ours end where one more molecule binds by under 30 kT, partly at assumed temperatures, and Cl's and Br's were 56% and 31% too dense in rev-vdW-DF2, though slow sticking may limit the measured ones. Against 2 measured falls of binding with coverage on Ru, the mean absolute error was 0.18 eV (41% of the mean size) in rev-vdW-DF2, 0.15 (34%) in r²SCAN+rVV10, 0.18 (40%) in optB88-vdW and 0.07 (16%) in RPBE. So rev-vdW-DF2 met our pass mark (20% in the layers, and 0.2 eV and 50% in the falls). No measured case was of a large ligand, or on Mo or a compound.", "For 42 random fragments and faces, a search twice as long from another seed differed by 0.010 eV a copy on average over 216 counts (4% of their mean change with coverage), and 0.24 at worst, where no atom of the slab had moved by over 0.8 Å. Where one had, it was 0.037 eV a copy on average over 69 counts (11% of their mean change with coverage), and 0.23 at worst.", "In 54 random cases with no spin in the narrower cells, VASP's r²SCAN+rVV10 gave the changes in a copy's mean energy with coverage within 0.011 eV of this program's on average (2.4% of their mean size), and 0.05 eV at worst."], "search": "At each count the learned potential PET-MAD began 64 to 128 relaxations, of ordered and random arrangements and of changes to the lowest. Another learned potential also ranked the lowest, with short anneals. DFT relaxed up to 5 of each count, and a lower one may exist.", "reaction": "2 CH4(g) → C2H5* + 1.5 H2(g)", "how_to_read": "A further copy's energy is the mean for those added since the row before. Structures have z from the clean slab's highest atom, and leave out H. Distances between copies leave out H.", "clean_face_in_rev-vdW-DF2": {"sides_Å": [[10.37, 0.0], [-3.46, 9.77]], "repeats_of_its_smallest_cell": 8, "work_function_eV": 4.91, "highest_atoms_Å": "Al 6.91 6.11 -2.12; Al 1.73 6.11 -2.12; Al 5.18 3.67 -2.12; Al 8.64 1.22 -2.12; Al 0.00 3.67 -2.12; Al 3.46 1.22 -2.12; Al 3.46 8.55 -2.12; Al -1.73 8.55 -2.12; Ru 4.32 6.11 -2.13; Ru -0.86 6.11 -2.13; Ru 2.59 3.67 -2.13; Ru 6.05 1.22 -2.13; Ru 7.78 3.67 -2.13; Ru 0.86 1.22 -2.13; Ru 0.86 8.55 -2.13; Ru 6.05 8.55 -2.13; Al 5.18 7.33 0.00; Al 0.00 7.33 0.00; Al 3.46 4.89 0.00; Al 6.91 2.44 0.00; Al -1.72 4.88 0.00; Al 1.73 2.44 0.00; Al 5.18 0.00 0.00; Al 0.00 0.00 0.00; Ru 6.05 4.89 -0.03; Ru 0.87 4.89 -0.03; Ru 4.32 2.44 -0.03; Ru 7.78 0.00 -0.03; Ru -0.86 2.44 -0.03; Ru 2.59 0.00 -0.03; Ru 2.59 7.33 -0.03; Ru -2.59 7.33 -0.03"}, "layers": [{"copies": 1, "per_nm²": 1.0, "each_further_copy_eV": {"rev-vdW-DF2": 0.79, "r²SCAN+rVV10": 0.74, "optB88-vdW": 0.91, "RPBE": 1.69, "range": "0.95 eV, 92% of their mean size (0.17 eV without RPBE)", "signs": "agree"}, "in_rev-vdW-DF2": {"copies_by_their_bonds": {"C to 1 Al and 2 Ru; C to 1 Ru; H to 1 Ru (×2)": 1}, "bonds_to_the_slab_Å": {"C–Al": "2.40", "C–Ru": "2.22 to 2.36", "H–Ru": "1.84 to 1.93"}, "mean_bader_charge_e": -0.36, "work_function_eV": 4.29, "largest_move_of_a_slab_atom_Å": 0.23, "structure_Å": "C 0.50 3.29 1.75; C 0.45 4.60 2.50"}}, {"copies": 2, "per_nm²": 2.0, "each_further_copy_eV": {"rev-vdW-DF2": 0.73, "r²SCAN+rVV10": 0.62, "optB88-vdW": 0.85, "RPBE": 1.67, "range": "1.05 eV, 109% of their mean size (0.23 eV without RPBE)", "signs": "agree"}, "mean_of_all_copies_eV": {"rev-vdW-DF2": 0.76, "r²SCAN+rVV10": 0.68, "optB88-vdW": 0.88, "RPBE": 1.68}, "in_rev-vdW-DF2": {"copies_by_their_bonds": {"C to 1 Al and 2 Ru; C to 1 Ru; H to 1 Ru (×2)": 2}, "bonds_to_the_slab_Å": {"C–Al": "2.38", "C–Ru": "2.23 to 2.35", "H–Ru": "1.83 to 1.90"}, "to_the_nearest_other_copy_Å": "4.08", "mean_bader_charge_e": -0.41, "work_function_eV": 3.76, "largest_move_of_a_slab_atom_Å": 0.22, "structure_Å": "C 2.93 1.64 1.72; C 3.01 0.33 2.48; C 2.26 5.69 1.72; C 2.18 6.99 2.48"}}, {"copies": 3, "per_nm²": 3.0, "each_further_copy_eV": {"rev-vdW-DF2": 0.83, "r²SCAN+rVV10": 0.77, "optB88-vdW": 0.93, "RPBE": 1.76, "range": "0.99 eV, 92% of their mean size (0.16 eV without RPBE)", "signs": "agree"}, "mean_of_all_copies_eV": {"rev-vdW-DF2": 0.78, "r²SCAN+rVV10": 0.71, "optB88-vdW": 0.9, "RPBE": 1.7}, "in_rev-vdW-DF2": {"copies_by_their_bonds": {"C to 1 Al and 2 Ru; C to 1 Ru; H to 1 Ru (×2)": 3}, "bonds_to_the_slab_Å": {"C–Al": "2.38 to 2.42", "C–Ru": "2.20 to 2.37", "H–Ru": "1.83 to 1.93"}, "to_the_nearest_other_copy_Å": "4.03 to 4.23", "mean_bader_charge_e": -0.42, "work_function_eV": 3.36, "largest_move_of_a_slab_atom_Å": 0.24, "structure_Å": "C 2.92 1.62 1.72; C 3.02 0.31 2.47; C 2.23 5.70 1.73; C 2.15 7.00 2.50; C 9.13 0.88 1.76; C 9.07 2.18 2.52"}}, {"copies": 4, "per_nm²": 3.9, "each_further_copy_eV": {"rev-vdW-DF2": 0.72, "r²SCAN+rVV10": 0.64, "optB88-vdW": 0.83, "RPBE": 1.72, "range": "1.08 eV, 110% of their mean size (0.19 eV without RPBE)", "signs": "agree"}, "mean_of_all_copies_eV": {"rev-vdW-DF2": 0.77, "r²SCAN+rVV10": 0.69, "optB88-vdW": 0.88, "RPBE": 1.71}, "in_rev-vdW-DF2": {"copies_by_their_bonds": {"C to 1 Al and 2 Ru; C to 1 Ru; H to 1 Ru (×2)": 4}, "bonds_to_the_slab_Å": {"C–Al": "2.39", "C–Ru": "2.21 to 2.36", "H–Ru": "1.84 to 1.89"}, "to_the_nearest_other_copy_Å": "4.02 to 4.03", "mean_bader_charge_e": -0.45, "work_function_eV": 3.04, "largest_move_of_a_slab_atom_Å": 0.22, "structure_Å": "C 2.91 8.90 1.72; C 4.16 9.25 2.48; C -1.18 8.20 1.72; C -2.43 7.85 2.49; C -0.54 4.02 1.72; C 0.71 4.37 2.49; C 5.73 3.31 1.72; C 4.48 2.96 2.49"}}, {"copies": 5, "per_nm²": 4.9, "each_further_copy_eV": {"rev-vdW-DF2": 1.93, "r²SCAN+rVV10": 2.03, "optB88-vdW": 1.87, "RPBE": 2.93, "range": "1.06 eV, 48% of their mean size (0.16 eV without RPBE)", "signs": "agree"}, "mean_of_all_copies_eV": {"rev-vdW-DF2": 1.0, "r²SCAN+rVV10": 0.96, "optB88-vdW": 1.08, "RPBE": 1.95}, "in_rev-vdW-DF2": {"copies_by_their_bonds": {"C to 1 Al and 2 Ru; C to 1 Ru; H to 1 Ru (×2)": 3, "C to 1 Ru (×2); H to 1 Ru": 1, "C to 2 Ru; H to 1 Ru": 1}, "bonds_to_the_slab_Å": {"C–Al": "2.36 to 2.41", "C–Ru": "2.15 to 2.48", "H–Ru": "1.82 to 1.95"}, "to_the_nearest_other_copy_Å": "3.40 to 3.72", "mean_bader_charge_e": -0.4, "work_function_eV": 3.01, "largest_move_of_a_slab_atom_Å": 0.32, "structure_Å": "C 2.12 1.09 2.12; C 3.10 0.06 2.53; C 5.37 3.45 1.89; C 4.59 4.12 3.03; C 9.12 0.77 1.71; C 7.87 0.43 2.47; C 6.43 6.73 1.82; C 7.74 7.00 2.51; C 1.09 6.51 1.71; C 1.03 5.24 2.51"}}, {"copies": 6, "per_nm²": 5.9, "each_further_copy_eV": {"rev-vdW-DF2": 1.67, "r²SCAN+rVV10": 2.08, "optB88-vdW": 1.38, "RPBE": 2.59, "range": "1.21 eV, 63% of their mean size (0.70 eV without RPBE)", "signs": "agree"}, "mean_of_all_copies_eV": {"rev-vdW-DF2": 1.11, "r²SCAN+rVV10": 1.15, "optB88-vdW": 1.13, "RPBE": 2.06}, "in_rev-vdW-DF2": {"copies_by_their_bonds": {"C to 1 Ru (×2); H to 1 Ru": 2, "C to 2 Ru; H to 1 Ru": 2, "C to 1 Ru": 2}, "bonds_to_the_slab_Å": {"C–Ru": "2.17 to 2.34", "H–Ru": "1.81 to 1.85"}, "to_the_nearest_other_copy_Å": "3.32 to 3.40", "mean_bader_charge_e": -0.3, "work_function_eV": 3.75, "largest_move_of_a_slab_atom_Å": 0.24, "structure_Å": "C 8.33 2.70 2.07; C 9.58 2.07 2.52; C 6.60 7.58 2.07; C 7.85 6.95 2.52; C 5.11 3.76 1.85; C 4.23 4.50 2.86; C 2.30 0.20 2.24; C 2.67 1.38 3.12; C 3.38 8.64 1.85; C 2.50 9.38 2.86; C 0.57 5.09 2.24; C 0.94 6.27 3.12"}}, {"copies": 8, "per_nm²": 7.9, "each_further_copy_eV": {"rev-vdW-DF2": 2.2, "r²SCAN+rVV10": 2.1, "optB88-vdW": 2.26, "RPBE": 3.46, "range": "1.36 eV, 54% of their mean size (0.16 eV without RPBE)", "signs": "agree"}, "mean_of_all_copies_eV": {"rev-vdW-DF2": 1.38, "r²SCAN+rVV10": 1.38, "optB88-vdW": 1.41, "RPBE": 2.41}, "in_rev-vdW-DF2": {"copies_by_their_bonds": {"C to 1 Al and 2 Ru; H to 1 Al; H to 1 Ru": 3, "C to 2 Ru; H to 1 Ru": 2, "C to 1 Al and 2 Ru; H to 1 Ru": 1, "C to 1 Al and 1 Ru; H to 1 Al; H to 1 Ru": 1, "C to 1 Al and 1 Ru": 1}, "bonds_to_the_slab_Å": {"C–Al": "2.26 to 2.44", "C–Ru": "2.15 to 2.50", "H–Al": "1.94 to 2.01", "H–Ru": "1.75 to 1.85"}, "to_the_nearest_other_copy_Å": "2.82 to 3.23", "mean_bader_charge_e": -0.43, "work_function_eV": 3.32, "largest_move_of_a_slab_atom_Å": 0.32, "structure_Å": "C 4.21 8.03 1.76; C 3.76 7.84 3.22; C 3.53 1.05 1.90; C 4.30 0.24 2.94; C 7.77 5.65 1.76; C 7.54 6.11 3.21; C 10.99 3.14 1.80; C 10.36 3.18 3.20; C 7.75 1.77 1.76; C 7.74 1.26 3.21; C 4.76 4.94 2.08; C 4.94 3.94 3.22; C -1.93 8.83 1.95; C -2.68 9.67 2.99; C 0.97 6.61 1.74; C 1.04 6.13 3.20"}}, {"copies": 9, "per_nm²": 8.9, "each_further_copy_eV": {"rev-vdW-DF2": 3.7, "r²SCAN+rVV10": 3.88, "optB88-vdW": 3.55, "RPBE": 5.26, "range": "1.71 eV, 42% of their mean size (0.33 eV without RPBE)", "signs": "agree"}, "mean_of_all_copies_eV": {"rev-vdW-DF2": 1.64, "r²SCAN+rVV10": 1.66, "optB88-vdW": 1.65, "RPBE": 2.73}, "in_rev-vdW-DF2": {"copies_by_their_bonds": {"C to 1 Al and 1 Ru": 3, "C to 1 Ru": 2, "C to 1 Al and 2 Ru; H to 1 Ru": 2, "C to 1 Al and 2 Ru; H to 1 Ru (×2)": 1, "C to 1 Al and 2 Ru; H to 1 Al; H to 1 Ru": 1}, "bonds_to_the_slab_Å": {"C–Al": "2.05 to 2.51", "C–Ru": "2.15 to 2.53", "H–Al": "1.94", "H–Ru": "1.79 to 1.87"}, "to_the_nearest_other_copy_Å": "2.97 to 3.19", "mean_bader_charge_e": -0.41, "work_function_eV": 3.6, "largest_move_of_a_slab_atom_Å": 0.44, "structure_Å": "C -2.76 9.07 1.77; C -3.38 9.37 3.15; C 1.19 5.24 2.21; C 1.63 4.40 3.40; C 4.18 7.95 1.66; C 3.56 7.63 3.03; C 6.63 1.25 1.97; C 6.84 0.87 3.45; C 7.73 5.69 1.77; C 7.38 6.20 3.18; C 4.84 4.85 2.05; C 5.19 3.91 3.19; C 9.49 2.41 2.14; C 9.03 3.23 3.34; C 2.88 1.71 1.85; C 3.10 1.38 3.34; C 0.54 8.71 1.89; C -0.06 8.04 3.13"}}, {"copies": 10, "per_nm²": 9.9, "each_further_copy_eV": {"rev-vdW-DF2": 5.09, "r²SCAN+rVV10": 5.08, "optB88-vdW": 5.28, "RPBE": 6.66, "range": "1.58 eV, 29% of their mean size (0.20 eV without RPBE)", "signs": "agree"}, "mean_of_all_copies_eV": {"rev-vdW-DF2": 1.99, "r²SCAN+rVV10": 2.0, "optB88-vdW": 2.01, "RPBE": 3.12}, "in_rev-vdW-DF2": {"copies_by_their_bonds": {"C to 1 Al and 1 Ru": 3, "C to 1 Al and 2 Ru; H to 1 Al; H to 1 Ru": 3, "C to 2 Ru; H to 1 Ru": 3, "C to 1 Al and 2 Ru; H to 1 Ru": 1}, "bonds_to_the_slab_Å": {"C–Al": "2.16 to 2.54", "C–Ru": "2.11 to 2.54", "H–Al": "1.83 to 2.01", "H–Ru": "1.74 to 1.91"}, "to_the_nearest_other_copy_Å": "2.67 to 2.93", "mean_bader_charge_e": -0.38, "work_function_eV": 3.25, "largest_move_of_a_slab_atom_Å": 0.55, "structure_Å": "C -0.50 4.10 1.86; C 0.05 3.80 3.29; C 9.10 -0.18 2.01; C 8.67 0.77 3.12; C 4.27 0.90 1.80; C 4.43 0.68 3.33; C 6.72 6.21 1.89; C 5.71 6.41 3.00; C 4.13 4.15 1.65; C 3.76 3.80 3.10; C 2.91 8.55 2.09; C 3.36 8.23 3.54; C 1.53 1.38 2.08; C 1.50 0.95 3.56; C 1.84 6.10 2.04; C 1.05 6.47 3.30; C -1.16 7.89 1.84; C -1.68 7.71 3.28; C 6.86 3.34 2.23; C 7.18 3.76 3.67"}}], "denser_layers": "The search stopped once further copies bound over 3.5 eV more weakly than a lone one on PET-MAD. Beyond 9 in the cell further copies bind over 3.5 eV more weakly than a lone one in rev-vdW-DF2, so those rows are forced packings. A real layer may saturate well before that.", "whether_the_methods_agree_on_further_copies": {"margin_eV": 0.05, "on_each_member's_sign": {"agree": 9, "disagree": 0}, "on_each_pair's_order": {"agree": 29, "disagree": 0, "too_close_to_tell": 7}}, "run_times": ["a search for a fragment's layers with the learned potential PET-MAD (134 atoms): 4,029 s on 16 vCPUs (Intel Xeon).", "anneals by molecular dynamics, and relaxations with a learned potential, and not DFT, 9 runs (71 to 134 atoms): 96 to 131 s each on one shared H100.", "relaxations with a learned potential, and not DFT, 9 runs (71 to 134 atoms): 1 to 2 s each on one shared H100.", "rev-vdW-DF2 relaxation of a slab in our DFT code, 39 runs (64 to 134 atoms): 22 to 362 s each on 16 vCPUs (AMD EPYC, Intel Xeon).", "rev-vdW-DF2 single point on a slab in our DFT code, with a search for lower electronic states, 11 runs (64 to 134 atoms): 15 to 706 s each on 16 vCPUs (AMD EPYC, Intel Xeon).", "r²SCAN+rVV10 single point on a slab in our DFT code, with a search for lower electronic states, 10 runs (64 to 134 atoms): 121 to 249 s each on 16 vCPUs (AMD EPYC, Intel Xeon).", "optB88-vdW single point on a slab in our DFT code, with a search for lower electronic states, 10 runs (64 to 134 atoms): 29 to 132 s each on 16 vCPUs (AMD EPYC, Intel Xeon).", "RPBE single point on a slab in our DFT code, with a search for lower electronic states, 10 runs (64 to 134 atoms): 24 to 76 s each on 16 vCPUs (AMD EPYC, Intel Xeon)."]}